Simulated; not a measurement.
{"formula": "Mg8PtIn2", "space_group": "Immm", "property": "relaxed structure and formation energy", "method": {"name": "r²SCAN", "program": "dft", "known_error": "On alloys and other crystals with few anions or none in our tests, it missed measured formation enthalpies by 0.05 eV per atom and volumes by 1.5% on average. Its competing phases and elements may have used any of our builds. Put on one zero, their energies agreed within 0.13 meV per atom in nine of ten, but about one magnetic run in fifty ended in another state."}, "notes": ["A learned potential took the relaxation's first steps, and DFT finished it. No distortion of lower symmetry was looked for, except any that an order of spins or orbitals brings, so the crystal may be unstable against one.", "The values with spin–orbit coupling rest on a further run, with no atom moved. All the others leave it out.", "The hull is built from a list of measured and predicted phases of these elements, in the same method. Most of those were relaxed by a learned potential and then loosely by DFT, which in a few left the potential's cell as it was.", "In our tests the cohesive energies of 22 transition metals missed by 0.4 eV per atom on average, and a compound carries its elements' errors in proportion.", "The states at the Fermi level are averaged over about 0.1 eV.", "A label such as Mg1 counts that element's sites, in the structure's order.", "The formation energy is relative to hcp Mg, fcc Pt and tetragonal In.", "Our list of phases has no other structure of this formula, so none was compared."], "values": {"formation_energy_eV_per_atom": -0.287, "energy_above_hull_meV_per_atom": 14, "cohesive_energy_eV_per_atom": 2.48, "band_gap_eV": 0.0, "states_at_fermi_level_per_eV_per_atom": 0.33, "unenhanced_sommerfeld_coefficient_mJ_per_K2_per_mol_of_atoms": 0.78, "density_g_per_cm3": 4.4, "volume_Å3_per_atom": 21.22, "magnetic_order": "none", "formation_energy_with_spin_orbit_eV_per_atom": -0.284, "band_gap_with_spin_orbit_eV": 0.0, "states_at_fermi_level_with_spin_orbit_per_eV_per_atom": 0.33, "dimensions_of_bonding": 3, "is_polar": false, "nearest_neighbours_Å": {"Mg–Pt": 2.61, "Mg–In": 2.97, "Mg–Mg": 3.03}, "neighbours": {"Mg1": "2 Pt at 2.87 Å, 8 Mg (7 at 3.03 to 3.12 and 1 at 3.62 Å) and 2 In at 3.16 Å", "Mg2": "8 Mg (2 at 3.03, 4 at 3.04 and 2 at 3.11 Å) and 4 In (2 at 3.14 and 2 at 3.37 Å)", "Mg3": "1 Pt at 2.61 Å, 3 In (2 at 2.97 and 1 at 3.19 Å) and 6 Mg at 3.04 to 3.25 Å", "Pt": "8 Mg (4 at 2.61 and 4 at 2.87 Å) [cube]", "In": "12 Mg at 2.97 to 3.37 Å [anticuboctahedron]"}, "lowest_mixture_of_other_formulas": [{"formula": "Mg3In", "space_group": "Pm-3m", "share_of_atoms": 0.485, "formation_energy_eV_per_atom": -0.111, "structure_is_from": "the Materials Project"}, {"formula": "Mg6PtIn2", "space_group": "P-62m", "share_of_atoms": 0.273, "formation_energy_eV_per_atom": -0.354, "structure_is_from": "Alexandria"}, {"formula": "Mg3Pt", "space_group": "P6_3cm", "share_of_atoms": 0.242, "formation_energy_eV_per_atom": -0.62, "structure_is_from": "the Materials Project"}], "energy_above_that_mixture_meV_per_atom": 14}, "structure": {"cell": {"a": 4.811, "b": 6.743, "c": 14.391}, "sites": [["Mg", "4g", 0, 0.2316, 0], ["Mg", "4i", 0, 0, 0.1804], ["Mg", "8l", 0, 0.2407, 0.3649], ["Pt", "2b", 0, 0.5, 0.5], ["In", "4j", 0.5, 0, 0.3203]], "relaxed_in": "r²SCAN", "before_relaxation": {"source": "a calculated one from the Alexandria database", "space_group": "Immm", "cell": {"a": 4.925, "b": 6.617, "c": 14.691}, "sites": [["Mg", "4g", 0, 0.2338, 0], ["Mg", "4i", 0, 0, 0.1819], ["Mg", "8l", 0, 0.2386, 0.3668], ["Pt", "2b", 0, 0.5, 0.5], ["In", "4j", 0.5, 0, 0.3188]]}}, "notes_on_the_results": {"notes": ["The relaxed crystal is itself among the listed phases, one from Alexandria.", "No moments survive from a start with parallel spins."]}, "run_times": {"relaxation_and_ground_state": ["The learned potential PET-MAD, first guess at the structure, which DFT may not use (11 atoms): 18 s on 4 vCPUs (Intel Xeon).", "r²SCAN single point, 3 runs (11 atoms): from 9 s (144 k-points, light settings) to 18 s (144 k-points, spin-polarised, light settings) on 4 vCPUs (AMD EPYC), summing to 43 s.", "r²SCAN single point (11 atoms, 432 k-points): 9 s on 16 vCPUs (AMD EPYC).", "r²SCAN relaxation, 2 runs (11 atoms): 9 s (200 k-points, 5 steps) and 14 s (432 k-points, 4 steps) on 16 vCPUs (AMD EPYC).", "r²SCAN single point with band energies (11 atoms, 192 k-points, bands at 175 k-points): 14 s on 16 vCPUs (AMD EPYC).", "r²SCAN single point with density of states (11 atoms, 72 k-points, 576-point k-mesh for the density of states): 11 s on 16 vCPUs (AMD EPYC).", "r²SCAN+SOC single point with density of states (11 atoms, 72 k-points, 576-point k-mesh for the density of states): 20 s on 16 vCPUs (AMD EPYC).", "Together these used 25 vCPU-minutes."]}}